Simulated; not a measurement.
{"formula": "Tl2FePu3O12", "space_group": "C2/m", "property": "refractive index and optical absorption", "method": {"name": "r²SCAN by independent particles, moved to HSE06's gap, without excitons, local fields, phonons or spin–orbit coupling", "program": "dft", "known_error": "We have no test on magnets, and in our tests on 54 other crystals with direct gaps over 1.2 eV, it missed the refractive index measured below the gap by 3% on average."}, "notes": ["Spin–orbit coupling, which is left out, splits a partly filled f shell, and may change the gap and this spectrum markedly.", "The onsets share the error of HSE06's gap. We have no test on such magnets, and in our tests on four magnetic dioxides of actinides HSE06 missed the measured gap by 0.3 eV on average.", "Coordinates of k are in the reciprocal axes of the conventional cell.", "The remaining notes are on the crystal's structure and ground state.", "A partly filled 5f shell has several states in r²SCAN, and a calculation can end in one that is up to 0.1 eV per atom above the lowest, with another gap and another ranking of the magnetic orders. An order of the 5f electrons can distort a crystal far more here than it really does: in our tests it strained a cubic one by 3.5%.", "r²SCAN puts the filled 5f levels of plutonium too high and the empty ones too low, so the real gap may be much wider than r²SCAN's, as it was by 1.5 to 2 eV in our tests of three dioxides.", "With spin–orbit coupling a gap in r²SCAN is usually too narrow, so it needn't be nearer the real one than the gap without.", "r²SCAN can choose the wrong magnetic order, or give one to a crystal that really has none."], "caution": "Some of these results are doubtful; see the notes after them.", "structure": {"cell": {"a": 12.443, "b": 7.798, "c": 7.461, "beta": 121.13}, "sites": [["Tl", "4i", 0.3174, 0, 0.4931], ["Fe", "2a", 0, 0, 0], ["Pu", "2c", 0, 0, 0.5], ["Pu", "4e", 0.25, 0.25, 0], ["O", "4i", 0.0561, 0, 0.2907], ["O", "4i", 0.3213, 0, 0.0802], ["O", "8j", 0.1272, 0.181, 0.6625], ["O", "8j", 0.1287, 0.1821, 0.0639]], "relaxed_in": "r²SCAN", "starting_structure": "a calculated one from the Alexandria database"}, "values": {"refractive_index_at_long_wavelengths": 2.41, "electronic_permittivity": 5.79, "refractive_index_at_589_nm": 2.97, "refractive_index_at_589_nm_by_polarisation": {"nearly perpendicular to the bc plane": 2.66, "at 5° from c": 2.76, "along b": 3.42}, "birefringence_at_long_wavelengths": 0.178, "birefringence_at_589_nm": 0.762, "abbe_number": null, "onset_of_direct_absorption_at_1_per_μm_eV": 2.12, "onset_above_band_gap_eV": 0.0, "onset_of_direct_absorption_at_10_per_μm_eV": 2.3, "direct_absorption_at_589_nm_per_μm": 0, "efficiency_of_an_ideal_solar_cell_0.5_μm_thick_by_direct_absorption_percent": 20.2}, "ground_state": {"method": "r²SCAN", "program": "dft", "energy_above_hull_meV_per_atom": 139, "magnetic_order": "ferromagnetic"}, "notes_on_the_results": {"notes": ["Every transition is moved up by 1.22 eV, which makes the least direct gap 2.12 eV, as in HSE06. That is also its band gap.", "The transition across r²SCAN's least direct gap, at a point near k = (0.61, 0.41, −0.19), is weak: its Kane energy 2|p|²/m is 0.07 eV, as a mean over polarisations. No transition at that point up to 3.0 eV higher has a mean Kane energy of 1 eV.", "The polarisations' onsets lie close together: their spread, from where one reaches 1 per μm to where all do, is 0.04 eV.", "Up to 9 eV, the mean ε₂, smoothed by 0.1 eV, has peaks of 2.9 at 2.4 eV, 5.8 at 3.6 eV and 5.2 at 6.9 eV.", "The mean index doesn't rise from 656 nm to 486, where it is 2.68 and 2.50, so it has no Abbe number.", "Sunlight (AM1.5G) offers 12.1 mA/cm² above the band gap of 2.12 eV, of which a film 500 nm thick on a mirror, with no reflection at its front, absorbs 12.1. With only the radiative loss of a perfect absorber with that gap, a film's efficiency would be 20.2%. That is as uncertain as the absorption near the edge.", "The shift exceeds the gap that it corrects, so the strength of the absorption near the edge is uncertain. Where that absorption is strong, the index is uncertain too, even at long wavelengths. In a magnet one shift for all transitions is crude, and those within an ion's own shell, which colour many such crystals, are missing. With Tl and Pu, spin–orbit coupling could lower the edge by anything from almost nothing to about 1.2 eV, and no value from this spectrum is corrected for that. If p, d or f levels of Tl and Pu form a band edge, spin–orbit coupling mixes them, which can brighten a weak or forbidden transition, though not one that parity forbids. r²SCAN misplaces the f levels of Pu, so the transitions from or to them are unreliable.", "The remaining notes are on the crystal's structure and ground state.", "The crystal's relaxation began in space group R-3m with 18 atoms in the primitive cell, and didn't keep that symmetry.", "The ground state's moments on plutonium are the spins alone, without the orbital moments that spin–orbit coupling brings. The real moments on plutonium, and their order, may be quite different, or they may vanish."]}, "run_times": {"this_property": ["HSE06 single point with band energies, 2 runs (18 atoms, 3×3×3 k-mesh, bands at 9 k-points, spin-polarised): 5.3 to 7.1 min each on 16 vCPUs (AMD EPYC).", "PBEsol+U single point, 2 runs (18 atoms, 2×2×2 k-mesh, spin-polarised): 10 to 12 s each on 4 vCPUs (AMD EPYC).", "PBEsol+U search for the lowest filling of the orbitals (18 atoms, 2×2×2 k-mesh, spin-polarised, light settings): 2.0 min on 4 vCPUs (AMD EPYC).", "r²SCAN single point with independent-particle optics, 2 runs (18 atoms, 5×5×5 k-mesh, spin-polarised): 72 s (1 k-point for the optics, 66 empty bands) and 6.5 min (104 empty bands, k·p interpolation between the k-points) on 16 vCPUs (AMD EPYC).", "Together these used 5.5 vCPU-hours."]}}